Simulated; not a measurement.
{"formula": "TaFeRh2", "space_group": "P4/mmm", "property": "electric field gradients and quadrupole couplings", "method": {"name": "r²SCAN", "program": "dft", "known_error": "In our tests on 74 crystals, none a known magnet or with a U, 83 quadrupole couplings lay typically 10% from the measured ones, but small ones can be far off, and in four salts with nearly degenerate d orbitals Fe's Mössbauer splittings were mostly 1.6 to 3 times too large."}, "notes": ["The gradients are for atoms at rest. Vzz is the tensor's principal value of largest size. A coupling is the size of eQVzz/h, for the isotope's tabulated quadrupole moment Q (Stone, IAEA, INDC(NDS)-0833, 2021).", "Spin–orbit coupling is left out, which can move the gradients at and beside Ta. In our tests it moved some heavy elements' by next to nothing, and Bi's in Bi₂Se₃ by over half.", "The gradients are those of the magnetic state, whose order, uneven filling of the orbitals or slight distortion can give a site a gradient or an asymmetry that the structure's symmetry forbids. Where it makes a site's atoms differ, the largest is given. An NQR line leaves out the hyperfine field of that order, which would split it.", "The remaining notes are on the crystal's structure and ground state.", "r²SCAN puts the magnetic metals Cr, Fe and Co too low in energy beside many of their compounds, so one that has been made can seem unstable, most of all where that element is among its competing phases.", "r²SCAN can give a metal moments that are too large, or that the real one lacks, and can choose the wrong order."], "caution": "Some of these results are doubtful; see the notes after them.", "values": {"sites": {"Ta": {"Vzz_1e21_V_per_m2": -0.19, "asymmetry": 0.0, "Vzz_axis": "along c", "isotope": "181Ta", "quadrupole_coupling_size_MHz": 14.9, "highest_NQR_line_MHz": 3.18}, "Fe": {"Vzz_1e21_V_per_m2": 6.54, "asymmetry": 0.0}, "Rh": {"Vzz_1e21_V_per_m2": 4.94, "asymmetry": 0.95}}}, "structure": {"cell": {"a": 3.934, "c": 3.672}, "sites": [["Ta", "1a", 0, 0, 0], ["Fe", "1c", 0.5, 0.5, 0], ["Rh", "2e", 0, 0.5, 0.5]], "relaxed_in": "r²SCAN", "starting_structure": "a calculated one from the Alexandria database"}, "ground_state": {"method": "r²SCAN", "program": "dft", "energy_above_hull_meV_per_atom": 16, "magnetic_order": "ferromagnetic"}, "notes_on_the_results": {"notes": ["At Ta, a coarser mesh of k-points changes the gradient by 19%.", "By Löwdin's projections, Ta's d orbitals hold 3.92 electrons, and dxy + dx²−y² − (dxz + dyz)/2 − dz² is 0.00, with z along the axis of Vzz. These counts move charge from anions to cations, so they compare only between sites with like neighbours, and to about 0.03 electron. A positive imbalance makes Vzz more positive, but uneven p orbitals, which aren't counted, often outweigh it.", "At Fe and Rh, a coarser mesh of k-points may change the gradient by up to a quarter, or by 0.04 × 10²¹ V/m² where it is small.", "Where the asymmetry is near 1, Vzz's sign and axis say little."]}, "run_times": {"this_property": ["r²SCAN single point with electric field gradients, 2 runs (4 atoms, spin-polarised): 40 s (6,750 k-points) and 82 s (16,800 k-points) on 16 vCPUs (AMD EPYC).", "r²SCAN single point (4 atoms, 3,718 k-points, spin-polarised): 70 s on 4 vCPUs (AMD EPYC).", "Together these used 37 vCPU-minutes."]}}